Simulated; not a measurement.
{"formula": "Ca3N2", "space_group": "R-3c", "property": "point defect", "of": {"defect": "Y on Ca's site"}, "method": {"name": "HSE06 supercell at one k-point, with the atoms held where r²SCAN left them after a search in PBEsol, and corrected for its size", "program": "VASP 6.6.1, with our DFT code for the band gap and the permittivities, and pydefect 0.10.1 for the correction"}, "notes": ["Charges from +1 to −1 were calculated, in a supercell of 60 atoms whose images lie 10.9 Å apart. There, at one mean-value k-point, away from Γ, VASP relaxed ten defect structures with PBEsol, and then, with r²SCAN, the best at each charge that the defect held. A relaxation stops, often at its first step in the second functional, once it is predicted to gain under 4 meV more in the first or 8 meV in the second, and that gain is counted. One that runs out of steps may have up to 50 meV left. The size correction (after Kumagai and Oba) uses a static permittivity of 13 to 20 by axis.", "Only the nearest neighbours are listed, so longer bonds may be left out.", "A shallow level's depth isn't the hybrid's own, since the model takes its mass and permittivity from the study in r²SCAN.", "The remaining notes are on the crystal's structure and ground state.", "A real form can lie above another if it is made at high pressure or temperature. DFT can also misrank two forms, as r²SCAN puts rutile above anatase, and hcp Co above bcc.", "The gap in r²SCAN is typically 20 to 30% too narrow, by our tests."], "caution": "Some of these results are doubtful; see the notes after them.", "values": {"host_band_gap_eV": 1.72, "stable_charges": [1, 0], "further_charges_may_be_stable": true, "transition_levels": [{"charges": "+1/0", "above_valence_band_eV": 1.7, "below_conduction_band_eV": 0.02, "kind": "shallow donor"}]}, "structure": {"cell": {"a": 6.162, "c": 16.507}, "sites": [["Ca", "18e", 0.2991, 0, 0.25], ["N", "12c", 0, 0, 0.1461]], "relaxed_in": "r²SCAN", "starting_structure": "a calculated one from the Materials Project"}, "ground_state": {"method": "r²SCAN", "program": "our DFT code", "energy_above_hull_meV_per_atom": 17, "magnetic_order": "none"}, "notes_on_the_results": {"notes": ["VASP then ran HSE06 on two of the defect's structures and on the perfect cell, with the atoms held. Those are the states that were stable in r²SCAN or might become so, and the hybrid hasn't tested any other charge. The valence-band top is the perfect cell's highest level, moved by r²SCAN's step from its k-point to the true top, and the gap of 1.7 eV is HSE06's by our DFT code.", "As the Fermi level rises through the gap, the defect's charge goes from +1 to 0. (+1/0) is shallow: no deeper state of its electron was found, and a hydrogen-like model with a calculated band mass of 0.3 free-electron masses binds it by roughly 0.018 eV. No negative state was found to be stable in the gap.", "Counting from the valence-band top, the study from r²SCAN's energies, in the same gap, has (+1/0) shallow, about 0.018 eV from the conduction-band bottom by a hydrogen-like model.", "At a charge of +1, it has 4 N at 2.29 to 2.36 Å, where Ca had 4 N at 2.40 to 2.52 Å.", "In HSE06 some of the charge is in a band at a charge of 0, so that state is left out.", "At a charge of −1 the extra electrons spread widely from each of the search's usual starting structures that settled in PBEsol, whose conduction band lies too low. So four distorted starting structures were relaxed again at a k-point where that band lies 0.52 eV higher. None gave a settled structure with those electrons localised in the gap. A DX centre isn't ruled out.", "These further numbers aren't settled. A state at a charge of 0 isn't counted, since some of the charge is in a band. If it is counted, then by HSE06's own states, at +1 and 0, (+1/0) lies 0.38 eV inside the conduction band. The energy of so spread an electron depends on the cell. At its one k-point, the perfect crystal's lowest empty level lies 0.74 eV above the conduction-band bottom, and the electron gains up to 0.12 eV by exchange with itself.", "The remaining notes are on the crystal's structure and ground state.", "The crystal lies 17 meV per atom above another structure of this formula, one from the Materials Project in space group Ia-3."], "on_the_method": {"known_error": "Twenty donors' levels were 0.13 eV from measured ones on average, but the eight deeper than 0.1 eV were 0.3 off and the worst 1.2."}}, "run_times": {"this_property": ["Our DFT code, r²SCAN single point (10 atoms, 4×4×4 k-mesh): 5 s on 4 vCPUs (Intel Xeon 6975P-C).", "Our DFT code, HSE06 single point with band energies (10 atoms, 108 k-points, bands at 1 k-point): 48 s on 16 vCPUs (Intel Xeon).", "Our DFT code, r²SCAN single point with band energies (10 atoms, 100 k-points, bands at 4 k-points): 6 s on 4 vCPUs (Intel Xeon).", "Our DFT code, r²SCAN DFPT Γ-point phonons, permittivity and Born charges with their ground state (10 atoms, 5×5×5 k-mesh, further k-points of its own for the field's response): 27 s on 16 vCPUs (AMD EPYC).", "pydefect, finite-size charge corrections, 10 runs: 2 to 3 s each on 4 vCPUs, summing to 25 s.", "Its runs, timed or not, include those on the perfect crystal, and the semilocal search for the defect's structures."]}}